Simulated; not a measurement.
{"material": "amorphous SiO₂/largely crystalline HfO₂ with an oxide layer of 50% Mo and 50% Pr", "family": "dipole layers between amorphous silica and largely crystalline hafnia", "design": {"dopant": "Pr", "codopant": "Mo", "share": 50}, "added_cations_1e14_per_cm2": {"Mo": 3.63, "Pr": 3.63}, "method": "Learned potentials made this structure. NEP89 quenched the two films, and PET-MAD relaxed them, and then, with every mass set to 25 u, melted the middle of the stack at 5000 K, held it at 3200 K for 4.5 ps, cooled it to 1400 K in 9 ps and then to 100 K, and relaxed it. r²SCAN in our DFT code at 500 eV (PAW, Γ point, dipole correction) then relaxed it for up to 12 steps, towards 0.12 eV/Å. Atoms tagged 0 stayed where the potentials put them, and those tagged 2 moved as one body. The undoped stacks' and crystalline oxides' values were calculated beforehand in our DFT code, with the same PAW files. A threshold shift is the vacuum step of a blank, which is the same stack with a layer of HfO₂, less this stack's. The learned potential is poor for open 4f shells, so it melted La in place of Pr, and only the DFT relaxation tells the two apart. There Pr is trivalent, with its 4f electrons held in the core, so their levels are left out of the gap.", "check_against_measurements": "This method missed its check: for six elements, differences between mean shifts were 0.32 V off, where 0.25 was allowed and predicting no change gives 0.44. That supports a large change's direction, and not its size. The other quantities are unchecked. No measured shift was compared for Mo. No measured shift was compared for Pr.", "limits": "There is no silicon channel, gate metal or fixed charge, and the layer was put at the interface by hand. The potentials have no explicit long-range electrostatics. PET-MAD's energies favour large dipoles more than r²SCAN's do, so it probably exaggerates differences between layers. The slab's free faces can set its gap. The melt's height is fixed by an assumed volume for each oxide, which the added thickness mostly repeats.", "note": "This is one small glass. Its step scatters from glass to glass by 0.6 to 1.2 V, depending on the layer, so only the mean of many is a prediction. A state's shares are as our DFT code divides it among the atoms, and another division would give other shares.", "caution": "Some of these results are doubtful; see the notes after them.", "zero_of_the_shifts": "The blank only adds HfO₂ to HfO₂, which should shift nothing, yet its vacuum step lies 0.26 ± 0.05 V from that of the stack with no layer, for an unknown cause. So the zero of these shifts is unsure by about that much, and those from the blank were mostly more negative than the measured ones.", "threshold_shift_of_all_cells_V": {"mean": -0.447, "standard_error": 0.077, "cells": 127, "mean_from_the_stack_with_no_layer": -0.185}, "r2SCAN": {"vacuum_step_hafnia_less_silica_eV": -1.679, "slab_gap_eV": 2.694, "highest_filled_state_shares": {"Si": 0.04, "O": 0.95, "Hf": 0.0, "Pr": 0.0, "Mo": 0.0}, "lowest_empty_state_shares": {"Si": 0.0, "O": 0.41, "Hf": 0.04, "Pr": 0.01, "Mo": 0.54}, "threshold_shift_V": 1.058, "largest_force_left_eV_per_angstrom": 0.086, "dopants": {"Mo": {"effective_coordination_number": 4.04, "oxygen_bond_angstrom": 1.787, "share_of_its_oxygens_on_Si": 0.28, "share_of_its_oxygens_on_Hf": 0.22}, "Pr": {"effective_coordination_number": 5.91, "oxygen_bond_angstrom": 2.441, "share_of_its_oxygens_on_Si": 0.41, "share_of_its_oxygens_on_Hf": 0.41}}, "Si_O_Si_bridges": 41, "oxygens_on_one_Si": 14, "O_O_bonds": 0}, "structure_from_the_learned_potentials": {"cell_angstrom": [10.5, 10.5, 30.0], "elements": "Si O O Si Si O O O O Si O O O Si O Si O Si O O O O Si O Si Si Si Si O O Si O O O Si Si Si Si O O O O Si O O O Si O O O O O O O O Si O O O O O O O O O Si O Si O Si O Si O O O Hf O O Hf O Hf Hf Hf O O Hf Hf O Hf O O O Hf O Hf O O O O O Hf Hf O O Hf O Hf O O O O O O Hf Hf O O Hf O O O O O Hf O Hf O O O Hf O Hf O O O Hf Hf O O Hf O O O O Pr O O O O O O O Pr Mo O O O Mo O O Pr Mo O Mo O O O O Pr O", "tags": "01111010111010101101110001110011001101001000010100111111110111100010000121221121212121122221121111212221221111211112212212112222221221121211212111111111111111111111111111", "positions_angstrom": [[6.169, 8.598, 8.426], [0.556, 0.257, 11.579], [9.447, 2.998, 9.818], [9.794, 10.066, 10.82], [5.558, 9.156, 15.662], [3.147, 6.063, 6.667], [1.496, 4.724, 10.827], [7.966, 6.501, 5.924], [5.291, 8.115, 9.648], [8.456, 7.79, 12.236], [5.645, 9.597, 17.227], [3.481, 0.656, 8.087], [6.277, 4.88, 13.335], [1.668, 5.991, 7.357], [7.207, 7.469, 13.158], [1.436, 3.488, 6.058], [4.968, 8.67, 12.066], [1.639, 1.167, 12.445], [7.749, 8.847, 8.618], [0.945, 5.367, 13.278], [5.089, 1.272, 10.129], [3.385, 6.728, 10.924], [9.06, 3.06, 6.404], [9.16, 4.525, 7.048], [2.323, 1.757, 8.275], [8.535, 3.088, 11.23], [5.96, 4.624, 11.732], [1.945, 6.265, 10.422], [2.502, 4.258, 5.045], [5.231, 5.897, 5.267], [8.874, 7.881, 9.339], [8.036, 1.72, 11.896], [0.892, 1.212, 8.796], [1.892, 6.64, 8.837], [4.833, 7.444, 11.051], [9.455, 10.116, 16.626], [6.396, 6.218, 6.411], [0.76, 6.955, 12.905], [6.425, 4.864, 7.348], [9.197, 1.808, 7.437], [9.559, 4.074, 12.06], [5.918, 7.503, 7.267], [6.14, 3.351, 6.771], [2.119, 2.193, 6.722], [5.834, 2.175, 7.841], [3.015, 2.761, 9.397], [3.899, 4.96, 5.694], [5.734, 6.104, 11.182], [10.445, 3.09, 5.463], [4.702, 3.563, 6.022], [9.739, 7.423, 13.141], [3.084, 1.368, 11.676], [0.941, 7.159, 11.313], [1.16, 2.713, 12.612], [7.216, 4.004, 10.946], [3.931, 2.357, 10.702], [4.666, 3.607, 11.424], [9.107, 0.542, 9.74], [7.493, 2.953, 5.889], [1.896, 0.401, 13.831], [8.358, 7.173, 10.722], [10.125, 8.805, 9.821], [1.015, 2.272, 16.153], [9.209, 6.753, 8.255], [0.376, 6.528, 6.437], [5.028, 0.92, 8.505], [6.285, 5.041, 16.012], [9.854, 1.72, 8.92], [5.696, 10.062, 8.005], [9.309, 6.097, 6.807], [1.32, 4.409, 7.418], [0.664, 4.191, 12.166], [7.327, 10.109, 23.137], [2.484, 10.37, 17.024], [2.073, 2.374, 24.903], [5.577, 3.745, 23.428], [7.053, 0.474, 19.673], [7.248, 5.7, 19.345], [3.829, 6.329, 24.53], [7.239, 8.443, 19.385], [2.077, 3.744, 23.43], [2.086, 9.326, 15.033], [9.076, 8.995, 23.43], [3.708, 8.604, 19.281], [5.58, 5.183, 24.954], [7.538, 2.114, 20.766], [0.405, 2.145, 20.853], [7.326, 7.583, 22.946], [0.329, 6.33, 24.53], [0.324, 7.582, 22.946], [9.077, 7.625, 24.903], [4.044, 9.168, 15.137], [0.285, 7.51, 20.801], [5.579, 10.434, 24.953], [3.716, 2.278, 20.778], [5.353, 6.13, 20.956], [9.07, 6.268, 21.092], [5.79, 1.907, 13.818], [2.074, 7.624, 24.905], [2.08, 8.737, 21.322], [2.076, 8.994, 23.432], [7.329, 6.33, 24.529], [3.822, 7.582, 22.947], [6.429, 2.178, 16.691], [0.327, 1.081, 24.528], [0.327, 10.108, 23.14], [2.253, 10.013, 19.701], [5.64, 2.892, 21.091], [9.146, 4.984, 17.512], [2.171, 6.244, 20.738], [0.323, 2.332, 22.944], [6.463, 10.155, 14.723], [1.851, 4.882, 17.362], [7.137, 7.098, 20.851], [5.559, 9.648, 19.188], [9.077, 10.433, 24.954], [3.82, 2.332, 22.944], [9.052, 4.875, 19.589], [0.329, 4.859, 23.14], [2.078, 10.432, 24.954], [2.012, 0.887, 21.204], [5.574, 2.375, 24.899], [2.012, 3.524, 21.277], [1.873, 4.729, 19.481], [2.08, 5.182, 24.955], [3.827, 1.081, 24.528], [9.074, 2.375, 24.899], [3.827, 4.858, 23.14], [5.575, 7.624, 24.902], [9.077, 3.746, 23.428], [8.782, 8.856, 17.433], [7.328, 1.081, 24.526], [3.826, 10.108, 23.14], [9.095, 3.469, 21.318], [4.168, 0.638, 19.688], [5.576, 8.996, 23.429], [3.872, 7.372, 20.917], [7.322, 2.334, 22.943], [3.731, 2.501, 16.923], [8.849, 9.795, 19.44], [9.078, 5.184, 24.954], [5.511, 8.751, 21.261], [7.328, 4.861, 23.138], [1.716, 7.859, 13.795], [10.059, 6.953, 16.828], [0.431, 9.054, 19.373], [9.133, 8.785, 21.237], [8.635, 9.451, 11.879], [3.628, 5.556, 15.123], [9.721, 0.588, 17.943], [8.606, 0.62, 15.697], [1.733, 1.578, 18.943], [6.295, 0.034, 12.248], [2.276, 1.638, 17.183], [8.509, 6.064, 15.062], [9.342, 0.935, 20.661], [6.098, 7.604, 15.52], [6.961, 1.656, 15.102], [2.002, 7.548, 16.488], [4.293, 6.155, 17.844], [5.781, 4.223, 18.255], [3.024, 6.064, 16.615], [0.165, 9.419, 15.829], [6.822, 6.091, 14.698], [0.214, 6.234, 19.16], [3.65, 3.748, 19.363], [0.227, 3.548, 19.336], [7.841, 3.129, 19.075], [9.298, 2.808, 16.952], [8.151, 2.903, 14.793]]}, "structure_after_r2SCAN": {"cell_angstrom": [10.5, 10.5, 30.0], "elements": "Si O O Si Si O O O O Si O O O Si O Si O Si O O O O Si O Si Si Si Si O O Si O O O Si Si Si Si O O O O Si O O O Si O O O O O O O O Si O O O O O O O O O Si O Si O Si O Si O O O Hf O O Hf O Hf Hf Hf O O Hf Hf O Hf O O O Hf O Hf O O O O O Hf Hf O O Hf O Hf O O O O O O Hf Hf O O Hf O O O O O Hf O Hf O O O Hf O Hf O O O Hf Hf O O Hf O O O O Pr O O O O O O O Pr Mo O O O Mo O O Pr Mo O Mo O O O O Pr O", "tags": "01111010111010101101110001110011001101001000010100111111110111100010000121221121212121122221121111212221221111211112212212112222221221121211212111111111111111111111111111", "positions_angstrom": [[6.169, 8.598, 8.426], [0.507, 0.307, 11.585], [9.488, 3.013, 9.808], [9.765, 10.102, 10.806], [5.649, 9.177, 15.514], [3.147, 6.063, 6.667], [1.519, 4.74, 10.849], [7.966, 6.501, 5.924], [5.292, 8.145, 9.652], [8.46, 7.83, 12.206], [5.757, 9.704, 17.045], [3.481, 0.656, 8.087], [6.335, 4.87, 13.26], [1.668, 5.991, 7.357], [7.207, 7.463, 13.094], [1.436, 3.488, 6.058], [4.973, 8.701, 12.064], [1.603, 1.232, 12.414], [7.749, 8.847, 8.618], [0.891, 5.423, 13.279], [5.071, 1.284, 10.13], [3.37, 6.785, 10.938], [9.06, 3.06, 6.404], [9.16, 4.525, 7.048], [2.323, 1.757, 8.275], [8.538, 3.138, 11.187], [5.973, 4.645, 11.666], [1.954, 6.278, 10.42], [2.502, 4.258, 5.045], [5.231, 5.897, 5.267], [8.888, 7.894, 9.328], [8.054, 1.771, 11.858], [0.892, 1.212, 8.796], [1.892, 6.64, 8.837], [4.829, 7.477, 11.057], [9.523, 10.178, 16.439], [6.396, 6.218, 6.411], [0.757, 7.008, 12.865], [6.425, 4.864, 7.348], [9.197, 1.808, 7.437], [9.528, 4.154, 12.021], [5.918, 7.503, 7.267], [6.14, 3.351, 6.771], [2.119, 2.193, 6.722], [5.834, 2.175, 7.841], [3.034, 2.806, 9.339], [3.899, 4.96, 5.694], [5.718, 6.125, 11.141], [10.445, 3.09, 5.463], [4.702, 3.563, 6.022], [9.762, 7.555, 13.121], [3.013, 1.448, 11.6], [0.912, 7.164, 11.271], [1.095, 2.759, 12.633], [7.21, 4.024, 10.846], [3.916, 2.405, 10.662], [4.671, 3.635, 11.382], [9.072, 0.557, 9.718], [7.493, 2.953, 5.889], [1.957, 0.471, 13.778], [8.39, 7.18, 10.712], [10.121, 8.843, 9.815], [1.001, 2.407, 16.003], [9.209, 6.753, 8.255], [0.376, 6.528, 6.437], [5.028, 0.92, 8.505], [6.356, 5.065, 15.94], [9.854, 1.72, 8.92], [5.696, 10.062, 8.005], [9.309, 6.097, 6.807], [1.32, 4.409, 7.418], [0.632, 4.241, 12.162], [7.404, 10.202, 22.913], [2.505, 10.474, 16.865], [2.15, 2.466, 24.678], [5.654, 3.838, 23.203], [7.136, 0.568, 19.478], [7.311, 5.767, 19.163], [3.906, 6.421, 24.306], [7.312, 8.532, 19.19], [2.154, 3.836, 23.205], [2.167, 9.374, 14.937], [9.153, 9.088, 23.206], [3.795, 8.71, 19.064], [5.657, 5.276, 24.729], [7.628, 2.212, 20.542], [0.488, 2.243, 20.631], [7.402, 7.676, 22.721], [0.406, 6.423, 24.306], [0.401, 7.675, 22.721], [9.154, 7.717, 24.679], [4.119, 9.164, 15.039], [0.381, 7.606, 20.568], [5.656, 10.526, 24.728], [3.782, 2.37, 20.546], [5.433, 6.225, 20.786], [9.169, 6.373, 20.86], [5.766, 1.921, 13.722], [2.151, 7.716, 24.681], [2.179, 8.831, 21.1], [2.153, 9.087, 23.207], [7.406, 6.422, 24.305], [3.899, 7.675, 22.722], [6.5, 2.231, 16.575], [0.404, 1.173, 24.303], [0.404, 10.2, 22.915], [2.338, 10.109, 19.473], [5.719, 2.974, 20.84], [9.238, 5.054, 17.304], [2.247, 6.338, 20.506], [0.4, 2.424, 22.719], [6.524, 10.169, 14.542], [1.972, 4.978, 17.132], [7.222, 7.179, 20.64], [5.64, 9.747, 19.0], [9.154, 10.526, 24.729], [3.897, 2.424, 22.72], [9.13, 4.973, 19.351], [0.406, 4.952, 22.916], [2.155, 10.525, 24.73], [2.085, 0.976, 20.996], [5.651, 2.467, 24.674], [2.082, 3.629, 21.054], [1.951, 4.821, 19.243], [2.157, 5.274, 24.73], [3.904, 1.173, 24.304], [9.151, 2.467, 24.675], [3.904, 4.951, 22.916], [5.652, 7.717, 24.677], [9.154, 3.838, 23.203], [8.874, 8.916, 17.262], [7.405, 1.174, 24.302], [3.903, 10.2, 22.916], [9.174, 3.57, 21.1], [4.255, 0.736, 19.481], [5.653, 9.088, 23.205], [3.95, 7.46, 20.689], [7.4, 2.427, 22.718], [3.748, 2.601, 16.652], [8.924, 9.889, 19.246], [9.155, 5.276, 24.729], [5.576, 8.845, 21.049], [7.405, 4.953, 22.913], [1.76, 7.884, 13.728], [10.143, 7.03, 16.599], [0.516, 9.16, 19.179], [9.212, 8.882, 21.03], [8.574, 9.488, 11.833], [3.777, 5.782, 14.96], [9.803, 0.672, 17.736], [8.633, 0.656, 15.522], [1.857, 1.735, 18.763], [6.298, 0.093, 12.161], [2.3, 1.758, 16.975], [8.571, 6.082, 14.926], [9.423, 1.039, 20.446], [6.195, 7.632, 15.451], [6.98, 1.687, 14.971], [2.061, 7.666, 16.426], [4.366, 6.249, 17.743], [5.84, 4.278, 18.094], [3.138, 6.207, 16.468], [0.217, 9.471, 15.636], [6.878, 6.103, 14.598], [0.297, 6.345, 18.918], [3.727, 3.839, 19.146], [0.305, 3.65, 19.117], [7.934, 3.208, 18.846], [9.275, 2.858, 16.748], [8.15, 2.941, 14.619]]}, "notes_on_the_results": {"known_limit": "Where our DFT code holds a lanthanide's 4f shell in the core, it uses pslibrary's PAW files with an added f projector. That projector was set by agreement with VASP, so a repeat in VASP isn't wholly independent. "}, "run_times": ["melt and quench of 2 cells with the learned potential PET-MAD, 64 runs (170 atoms): 4,188 to 8,327 s each on 4 vCPUs (AMD EPYC).", "r²SCAN relaxation in our DFT code, 128 runs (170 atoms): 178 to 1,289 s each on 16 vCPUs (AMD EPYC, Intel Xeon).", "HSE06 single point in our DFT code, 4 runs (170 atoms): 519 to 1,327 s each on 16 vCPUs (AMD EPYC, Intel Xeon)."]}